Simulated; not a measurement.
{"formula": "TlCo2Se2", "space_group": "I4/mmm", "property": "band gap and magnetic moments under pressure", "method": {"name": "r²SCAN, from cells of slightly less and more volume with the shape and atoms relaxed, at 0 K", "program": "dft", "known_error": "In our tests of r²SCAN on nine mostly stiff crystals without moments, the gap's dE/d ln V was on average 1.0 eV from the measured one and its dE/dP 7 meV per GPa, though a soft crystal's error per GPa can be many times that, and those tests say nothing of a magnet's slopes."}, "notes": ["The remaining notes are on the crystal's structure and ground state.", "r²SCAN's large moments can open a gap in a chalcogenide or pnictide of Fe, Co or Ni that is really a metal, as FeSe is, though a real gap may also be over twice as wide.", "r²SCAN can choose the wrong magnetic order, or give one to a crystal that really has none.", "r²SCAN puts the magnetic metals Cr, Fe and Co too low in energy beside many of their compounds, so this crystal's energy above the hull may be too high."], "caution": "Some of these results are doubtful; see the notes after them.", "structure": {"cell": {"a": 3.776, "c": 14.705}, "sites": [["Tl", "2a", 0, 0, 0], ["Co", "4d", 0, 0.5, 0.25], ["Se", "4e", 0, 0, 0.3539]], "relaxed_in": "r²SCAN", "starting_structure": "a measured one from the Crystallography Open Database"}, "values": {"gap_slope_with_pressure_meV_per_GPa": 4.5, "gap_slope_with_log_volume_eV": -0.2, "least_direct_gap_slope_with_log_volume_eV": 0.18, "log_moment_slope_with_log_volume": 0.34, "hydrostatic_bulk_modulus_GPa": 44.2}, "ground_state": {"method": "r²SCAN", "program": "dft", "energy_above_hull_meV_per_atom": 46, "band_gap_eV": 0.11, "band_gap_with_spin_orbit_eV": 0.0, "magnetic_order": "antiferromagnetic"}, "notes_on_the_results": {"notes": ["With 1% less and more volume (steps of 0.01 in ln V), and the shape and atoms relaxed, in the same magnetic order, the pressure changes by +0.45 and −0.43 GPa, which is a bulk modulus of 44.2 GPa. Each 1% of volume changes a by 0.26% and c by 0.48%.", "The r²SCAN gap changes by +2 meV when squeezed and by −2 meV when stretched, so dE/d ln V is −0.20 eV and dE/dP is 4.5 meV per GPa.", "The least direct gap changes by −3 meV when squeezed and by 0 meV when stretched, so its dE/d ln V is 0.18 eV and its dE/dP is −4.2 meV per GPa. The two sides differ, so that slope is rough.", "The integral of the spin density's size, which is 0.91 μB per atom, changes by −0.34% when squeezed and by +0.33% when stretched, so d ln m/d ln V is 0.34.", "A slope of under 1 eV in the volume is within the method's error, so even its sign is unsure.", "Spin–orbit coupling closes the gap in r²SCAN, so these values, which leave it out, may be far off.", "The remaining notes are on the crystal's structure and ground state.", "Its volume ends 6% larger and its cell's c ends 9% longer than in the measured structure from which it began, which is beyond the usual error.", "In its magnetic order, a distortion shifts atoms by up to 0.08 Å, which is averaged out in the structure that is given."]}, "run_times": {"this_property": ["r²SCAN relaxation in a fixed cell, 6 runs (20 atoms, 96 k-points, spin-polarised): from 24 s (1 step) to 60 s (4 steps) on 16 vCPUs (AMD EPYC), summing to 4.2 min.", "r²SCAN single point with band energies, 3 runs (20 atoms, 96 k-points, bands at 82 k-points, spin-polarised): 47 to 60 s each on 16 vCPUs (AMD EPYC), summing to 2.6 min.", "Together these used 1.8 vCPU-hours."]}}